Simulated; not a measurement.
{"material": "amorphous SiO₂/largely crystalline HfO₂ with an oxide layer of 50% Nb and 50% Tl", "family": "dipole layers between amorphous silica and largely crystalline hafnia", "design": {"dopant": "Nb", "codopant": "Tl", "share": 50}, "added_cations_1e14_per_cm2": {"Nb": 3.63, "Tl": 3.63}, "method": "Learned potentials made this structure. NEP89 quenched the two films, and PET-MAD relaxed them, and then, with every mass set to 25 u, melted the middle of the stack at 5000 K, held it at 3200 K for 4.5 ps, cooled it to 1400 K in 9 ps and then to 100 K, and relaxed it. r²SCAN at 500 eV (PAW, Γ point, dipole correction) then relaxed it for up to 12 steps, towards 0.12 eV/Å. Atoms tagged 0 stayed where the potentials put them, and those tagged 2 moved as one body. The undoped stacks' and crystalline oxides' values were calculated beforehand in the DFT code, with the same PAW files. A threshold shift is the vacuum step of a blank, which is the same stack with a layer of HfO₂, less this stack's.", "check_against_measurements": "This method missed its check: for six elements, differences between mean shifts were 0.32 V off, where 0.25 was allowed and predicting no change gives 0.44. That supports a large change's direction, and not its size. The other quantities are unchecked. No measured shift was compared for Nb. No measured shift was compared for Tl.", "limits": "There is no silicon channel, gate metal or fixed charge, and the layer was put at the interface by hand. The potentials have no explicit long-range electrostatics. PET-MAD's energies favour large dipoles more than r²SCAN's do, so it probably exaggerates differences between layers. The slab's free faces can set its gap. The melt's height is fixed by an assumed volume for each oxide, which the added thickness mostly repeats.", "note": "This is one small glass. Its step scatters from glass to glass by 0.6 to 1.2 V, depending on the layer, so only the mean of many is a prediction. A state's shares are as the DFT code divides it among the atoms, and another division would give other shares.", "zero_of_the_shifts": "The blank only adds HfO₂ to HfO₂, which should shift nothing, yet its vacuum step lies 0.26 ± 0.05 V from that of the stack with no layer, for an unknown cause. So the zero of these shifts is unsure by about that much, and those from the blank were mostly more negative than the measured ones.", "threshold_shift_of_all_cells_V": {"mean": -0.577, "standard_error": 0.077, "cells": 125, "mean_from_the_stack_with_no_layer": -0.313}, "r2SCAN": {"vacuum_step_hafnia_less_silica_eV": -1.613, "slab_gap_eV": 2.812, "highest_filled_state_shares": {"O": 0.59, "Si": 0.03, "Hf": 0.0, "Nb": 0.0, "Tl": 0.37}, "lowest_empty_state_shares": {"O": 0.29, "Si": 0.0, "Hf": 0.04, "Nb": 0.67, "Tl": 0.0}, "threshold_shift_V": 0.511, "largest_force_left_eV_per_angstrom": 0.12, "dopants": {"Nb": {"effective_coordination_number": 4.17, "oxygen_bond_angstrom": 1.885, "share_of_its_oxygens_on_Si": 0.17, "share_of_its_oxygens_on_Hf": 0.56}, "Tl": {"effective_coordination_number": 3.51, "oxygen_bond_angstrom": 2.69, "share_of_its_oxygens_on_Si": 0.62, "share_of_its_oxygens_on_Hf": 0.12}}, "Si_O_Si_bridges": 45, "oxygens_on_one_Si": 6, "O_O_bonds": 0}, "structure_from_the_learned_potentials": {"cell_angstrom": [10.5, 10.5, 29.0], "elements": "O Si O Si O O Si Si O Si O Si O O O O Si O O O O Si Si O O O Si O O O O O Si O O O O Si O O O O Si O O Si Si Si O O O Si O O Si O O O O O O Si Si O O O O O Si Si Si Si O O O O O Hf O Hf O Hf O O O O Hf O O O Hf O O O Hf Hf O O O O O Hf O O O Hf O O O O O Hf Hf Hf Hf Hf Hf O O Hf O O O O Hf Hf O Hf O O Hf O Hf O O O O Hf Hf Hf O O O O O Nb O O O Tl Tl O O Nb O O Nb Tl Tl O O O Nb O", "tags": "11000111100000111010100001100110101010001001010000001100100111111111110012121112111122121221121111122122122212211212212221221212222211112212121111111111111111111111", "positions_angstrom": [[3.897, 8.23, 18.3], [6.794, 2.456, 10.996], [5.775, 4.204, 5.322], [0.482, 7.724, 5.965], [7.397, 4.171, 7.331], [2.757, 3.782, 9.744], [5.516, 10.394, 10.631], [3.426, 9.179, 12.266], [6.427, 3.831, 11.751], [7.151, 4.893, 5.885], [1.87, 5.605, 8.2], [2.647, 4.184, 8.21], [4.549, 8.046, 6.223], [10.038, 4.964, 7.196], [6.905, 2.605, 9.399], [7.702, 5.188, 9.642], [6.609, 6.364, 9.472], [0.224, 9.252, 5.42], [7.577, 7.672, 9.488], [6.677, 8.81, 7.336], [5.654, 1.364, 11.271], [1.114, 0.074, 5.873], [10.056, 5.0, 5.565], [2.691, 8.866, 8.126], [0.391, 0.531, 7.241], [1.365, 4.412, 12.1], [2.637, 3.822, 11.368], [0.072, 7.45, 7.54], [1.223, 1.496, 5.092], [10.204, 6.004, 9.704], [0.314, 1.501, 11.791], [8.544, 4.627, 5.061], [2.92, 9.56, 9.555], [0.797, 4.043, 5.085], [2.8, 2.228, 11.695], [3.434, 2.932, 5.376], [6.887, 10.064, 9.816], [5.918, 7.465, 6.854], [4.088, 4.281, 7.475], [10.306, 6.548, 5.083], [3.332, 8.392, 13.66], [8.363, 1.619, 7.426], [0.286, 5.98, 8.221], [8.97, 5.577, 11.999], [2.669, 10.062, 5.926], [9.094, 5.086, 10.502], [9.507, 0.617, 8.049], [7.537, 9.067, 8.681], [5.611, 6.534, 8.146], [2.092, 7.518, 5.913], [8.942, 9.605, 8.153], [4.738, 3.371, 6.279], [9.69, 3.572, 10.308], [9.756, 1.105, 9.544], [7.131, 2.637, 7.816], [1.788, 3.089, 7.338], [2.524, 9.422, 16.251], [5.706, 2.26, 7.049], [6.842, 6.506, 5.917], [3.935, 4.594, 11.939], [4.375, 10.271, 9.494], [9.627, 2.054, 10.819], [5.437, 5.112, 11.93], [5.628, 6.213, 10.754], [2.375, 10.394, 12.514], [2.924, 8.509, 10.832], [5.001, 9.519, 11.927], [1.881, 0.249, 9.98], [1.824, 0.981, 11.449], [2.726, 8.231, 15.192], [1.808, 2.898, 5.701], [3.081, 8.616, 6.56], [3.773, 5.374, 18.34], [2.039, 8.994, 23.935], [8.655, 10.193, 16.542], [5.539, 8.992, 23.931], [7.22, 8.15, 18.243], [0.296, 6.871, 19.855], [9.106, 7.959, 19.881], [3.79, 2.595, 23.498], [5.67, 0.089, 16.43], [3.762, 1.604, 19.838], [5.719, 5.778, 13.377], [3.272, 1.749, 15.186], [3.792, 4.064, 22.107], [7.291, 4.063, 22.116], [5.468, 4.262, 18.166], [2.048, 6.551, 23.88], [2.011, 5.444, 20.221], [0.289, 4.067, 22.119], [7.289, 2.59, 23.502], [9.496, 5.852, 15.844], [5.44, 0.192, 20.274], [9.039, 6.55, 23.887], [3.826, 6.804, 19.803], [0.359, 1.494, 19.784], [7.227, 0.147, 18.526], [8.021, 2.48, 17.867], [7.354, 5.123, 18.443], [2.043, 3.743, 23.927], [7.293, 1.338, 21.916], [5.576, 9.324, 18.671], [3.798, 6.592, 21.921], [0.282, 1.341, 21.921], [9.047, 2.751, 20.197], [5.542, 5.182, 22.404], [0.287, 9.313, 22.122], [7.292, 6.591, 21.925], [0.319, 2.927, 18.278], [3.788, 9.312, 22.115], [9.037, 3.742, 23.935], [9.11, 4.066, 18.709], [2.0, 4.18, 18.517], [3.791, 7.844, 23.508], [2.08, 9.36, 18.327], [0.289, 7.846, 23.515], [9.039, 5.183, 22.411], [2.108, 0.196, 20.196], [5.541, 1.299, 23.867], [7.29, 7.843, 23.512], [3.788, 1.338, 21.916], [0.334, 0.009, 18.358], [7.292, 9.31, 22.117], [5.541, 6.548, 23.881], [8.983, 9.466, 18.461], [0.288, 2.595, 23.505], [2.087, 2.736, 20.057], [5.54, 10.426, 22.398], [0.291, 6.593, 21.93], [9.037, 8.994, 23.939], [2.038, 10.43, 22.404], [5.537, 3.74, 23.928], [7.284, 6.728, 19.777], [1.992, 7.987, 19.887], [9.073, 0.2, 20.207], [9.056, 5.45, 20.311], [2.038, 1.303, 23.872], [9.038, 10.43, 22.405], [7.346, 1.614, 19.859], [2.042, 5.183, 22.405], [3.737, 0.305, 18.226], [9.036, 1.3, 23.878], [0.4, 7.949, 17.821], [5.735, 2.637, 16.7], [5.81, 5.238, 16.373], [5.488, 6.528, 15.138], [5.58, 7.948, 20.153], [6.655, 7.842, 15.248], [3.559, 2.839, 17.979], [8.466, 9.199, 14.203], [0.651, 6.738, 12.29], [1.7, 4.893, 16.512], [3.793, 7.12, 15.724], [7.389, 1.156, 16.483], [7.74, 1.618, 14.838], [8.207, 1.908, 11.599], [0.539, 6.366, 16.488], [8.272, 4.281, 14.006], [1.148, 3.094, 14.344], [5.626, 2.698, 19.59], [5.528, 5.441, 20.182], [1.284, 7.463, 15.084], [4.251, 1.453, 16.602], [0.173, 5.463, 18.385]]}, "structure_after_r2SCAN": {"cell_angstrom": [10.5, 10.5, 29.0], "elements": "O Si O Si O O Si Si O Si O Si O O O O Si O O O O Si Si O O O Si O O O O O Si O O O O Si O O O O Si O O Si Si Si O O O Si O O Si O O O O O O Si Si O O O O O Si Si Si Si O O O O O Hf O Hf O Hf O O O O Hf O O O Hf O O O Hf Hf O O O O O Hf O O O Hf O O O O O Hf Hf Hf Hf Hf Hf O O Hf O O O O Hf Hf O Hf O O Hf O Hf O O O O Hf Hf Hf O O O O O Nb O O O Tl Tl O O Nb O O Nb Tl Tl O O O Nb O", "tags": "11000111100000111010100001100110101010001001010000001100100111111111110012121112111122121221121111122122122212211212212221221212222211112212121111111111111111111111", "positions_angstrom": [[4.66, 7.724, 18.237], [6.841, 2.395, 10.982], [5.775, 4.204, 5.322], [0.482, 7.724, 5.965], [7.397, 4.171, 7.331], [2.795, 3.777, 9.746], [5.535, 10.39, 10.606], [3.5, 9.117, 12.23], [6.539, 3.779, 11.726], [7.151, 4.893, 5.885], [1.87, 5.605, 8.2], [2.647, 4.184, 8.21], [4.549, 8.046, 6.223], [10.038, 4.964, 7.196], [6.926, 2.588, 9.394], [7.742, 5.196, 9.635], [6.621, 6.35, 9.466], [0.224, 9.252, 5.42], [7.557, 7.679, 9.501], [6.677, 8.81, 7.336], [5.665, 1.35, 11.266], [1.114, 0.074, 5.873], [10.056, 5.0, 5.565], [2.691, 8.866, 8.126], [0.391, 0.531, 7.241], [1.436, 4.383, 12.11], [2.692, 3.785, 11.371], [0.072, 7.45, 7.54], [1.223, 1.496, 5.092], [10.23, 5.985, 9.714], [0.346, 1.441, 11.804], [8.544, 4.627, 5.061], [2.94, 9.546, 9.548], [0.797, 4.043, 5.085], [2.829, 2.181, 11.689], [3.434, 2.932, 5.376], [6.905, 10.088, 9.794], [5.918, 7.465, 6.854], [4.088, 4.281, 7.475], [10.306, 6.548, 5.083], [3.487, 8.254, 13.568], [8.363, 1.619, 7.426], [0.286, 5.98, 8.221], [9.01, 5.601, 12.019], [2.669, 10.062, 5.926], [9.115, 5.09, 10.528], [9.507, 0.617, 8.049], [7.537, 9.067, 8.681], [5.611, 6.534, 8.146], [2.092, 7.518, 5.913], [8.942, 9.605, 8.153], [4.738, 3.371, 6.279], [9.689, 3.558, 10.388], [9.798, 1.12, 9.528], [7.131, 2.637, 7.816], [1.788, 3.089, 7.338], [3.027, 9.035, 16.244], [5.706, 2.26, 7.049], [6.842, 6.506, 5.917], [4.029, 4.491, 11.963], [4.387, 10.276, 9.477], [9.665, 2.017, 10.835], [5.525, 5.03, 11.911], [5.64, 6.144, 10.739], [2.446, 10.337, 12.516], [2.97, 8.474, 10.801], [5.058, 9.48, 11.88], [1.891, 0.213, 9.991], [1.854, 0.929, 11.459], [3.177, 7.901, 15.124], [1.808, 2.898, 5.701], [3.081, 8.616, 6.56], [4.539, 4.864, 18.312], [2.829, 8.457, 23.867], [9.44, 9.645, 16.466], [6.33, 8.455, 23.863], [8.002, 7.6, 18.179], [1.058, 6.353, 19.803], [9.864, 7.436, 19.854], [4.58, 2.058, 23.429], [6.478, -0.385, 16.279], [4.576, 1.083, 19.763], [5.929, 5.66, 13.333], [4.107, 1.307, 15.111], [4.582, 3.527, 22.038], [8.082, 3.526, 22.047], [6.244, 3.763, 18.085], [2.838, 6.014, 23.811], [2.798, 4.92, 20.18], [1.079, 3.53, 22.05], [8.079, 2.053, 23.433], [10.223, 5.068, 15.92], [6.223, -0.347, 20.21], [9.829, 6.013, 23.818], [4.592, 6.294, 19.747], [1.134, 0.982, 19.722], [7.998, -0.393, 18.447], [8.853, 1.913, 17.828], [8.134, 4.586, 18.34], [2.833, 3.206, 23.859], [8.084, 0.801, 21.847], [6.361, 8.788, 18.614], [4.588, 6.055, 21.853], [1.072, 0.804, 21.852], [9.842, 2.233, 20.132], [6.332, 4.644, 22.335], [1.077, 8.776, 22.053], [8.083, 6.054, 21.856], [1.118, 2.398, 18.209], [4.578, 8.775, 22.046], [9.828, 3.204, 23.867], [9.901, 3.536, 18.62], [2.799, 3.659, 18.485], [4.581, 7.306, 23.44], [2.843, 8.871, 18.305], [1.079, 7.309, 23.446], [9.83, 4.645, 22.343], [2.907, -0.334, 20.118], [6.331, 0.761, 23.799], [8.08, 7.306, 23.443], [4.579, 0.8, 21.847], [1.093, -0.502, 18.322], [8.082, 8.773, 22.048], [6.331, 6.011, 23.812], [9.77, 8.916, 18.387], [1.078, 2.057, 23.437], [2.884, 2.205, 19.995], [6.331, 9.889, 22.33], [1.082, 6.056, 21.861], [9.828, 8.456, 23.871], [2.828, 9.892, 22.336], [6.327, 3.203, 23.86], [8.07, 6.187, 19.704], [2.76, 7.458, 19.831], [9.845, -0.331, 20.144], [9.828, 4.914, 20.231], [2.828, 0.765, 23.804], [9.828, 9.893, 22.336], [8.147, 1.077, 19.783], [2.833, 4.646, 22.337], [4.555, -0.209, 18.138], [9.826, 0.762, 23.81], [1.097, 7.401, 17.806], [6.574, 2.148, 16.665], [6.377, 4.78, 16.294], [6.07, 6.178, 15.147], [6.361, 7.416, 20.081], [7.385, 7.344, 15.212], [4.356, 2.33, 17.91], [9.007, 8.801, 14.005], [0.8, 6.635, 12.307], [2.497, 4.396, 16.464], [4.401, 6.93, 15.561], [8.217, 0.639, 16.414], [8.658, 1.205, 14.823], [8.236, 1.808, 11.583], [1.234, 5.778, 16.467], [8.694, 3.968, 13.901], [1.873, 2.506, 14.552], [6.421, 2.159, 19.515], [6.322, 4.911, 20.111], [1.827, 6.98, 15.09], [5.082, 0.971, 16.522], [0.989, 4.918, 18.365]]}, "run_times": ["melt and quench of 2 cells with the learned potential PET-MAD, 64 runs (164 atoms): 2,164 to 11,485 s each on 4 vCPUs (AMD EPYC, Intel Xeon).", "r²SCAN relaxation, 126 runs (164 atoms): 118 to 1,470 s each on 16 vCPUs (AMD EPYC, Intel Xeon).", "HSE06 single point, 4 runs (164 atoms): 446 to 1,003 s each on 16 vCPUs (AMD EPYC, Intel Xeon)."]}